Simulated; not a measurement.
{"formula": "Zr3Al4C6", "space_group": "R-3m", "property": "orbital make-up of the electronic states", "method": {"name": "r²SCAN, with Löwdin's projections of the states", "program": "our DFT code", "known_error": "In our tests on 61 crystals, our DFT code and VASP agreed within 0.05 eV on a centre and 1 point on a share nine times in ten, but another choice of orbitals often changes a share by 10 to 60% of itself, and typically moves a centre by 0.1 eV, or by 0.3 for an early metal's d and 0.7 for a metal's p."}, "notes": ["Our DFT code projects the states on free atoms' orbitals, made orthogonal by Löwdin's method, and our own script averages over energy, so counts and shares are approximate.", "A shell's centre is the mean energy of the middle 80% of its filled states, over all its element's atoms, and its marks are the means around their 10% and 90% points. Its count includes its share of the bonds, so a formally empty shell has one too.", "Energies are from the Fermi level, and states are counted down to −17 eV. A shell may have gaps between its marks, so its centre is a mean and needn't be a level. Weight in a distant band can pull a mark far out, and the centre too.", "Densities of states are of both spins, and are converged to about 5%, except beside narrow peaks and in dips. Those at the Fermi level are averaged over about 0.1 eV, so beside a steep edge they take in its tail.", "The rest of the states lies in shells that aren't named, such as most elements' outer s, or in no orbital, as between the atoms. Most metals' empty p shells aren't projected on, so their neighbours' counts and shares take in part of that weight.", "The remaining notes are on the crystal's structure and ground state.", "A measured crystal that otherwise matches it is reported with a distortion to a lower symmetry, which the calculated one lacks."], "values": {"filled_shells": {"Zr 4d": {"electrons_per_atom": 2.7, "centre_eV": null, "lower_mark_eV": null, "upper_mark_eV": -1.4}, "Al 3p": {"electrons_per_atom": 1.5, "centre_eV": null, "lower_mark_eV": null, "upper_mark_eV": -1.5}, "C 2p": {"electrons_per_atom": 3.6, "centre_eV": -2.68, "lower_mark_eV": -5.2, "upper_mark_eV": -0.8}}, "states_at_the_fermi_level_per_eV_per_atom": 0.15, "mean_states_per_eV_per_atom_in_ranges_from_the_fermi_level": {"−1.5 to 0 eV": 0.37, "−0.3 to 0 eV": 0.17, "0 to 0.3 eV": 0.11, "0 to 1.5 eV": 0.11}, "shares_at_the_fermi_level_percent": {"C 2p": 73, "Zr 4d": 19, "Al 3p": 4, "the rest": 4}, "states_at_the_fermi_level_per_eV_per_atom_of_its_element": {"Zr 4d": 0.12, "Al 3p": 0.017, "C 2p": 0.23}}, "structure": {"cell": {"a": 3.34, "c": 49.184}, "sites": [["Zr", "3a", 0, 0, 0], ["Zr", "6c", 0, 0, 0.3885], ["Al", "6c", 0, 0, 0.148], ["Al", "6c", 0, 0, 0.2314], ["C", "6c", 0, 0, 0.0837], ["C", "6c", 0, 0, 0.192], ["C", "6c", 0, 0, 0.3055]], "relaxed_in": "r²SCAN", "starting_structure": "a measured one from the Crystallography Open Database"}, "ground_state": {"method": "r²SCAN", "program": "our DFT code", "energy_above_hull_meV_per_atom": 33, "magnetic_order": "none"}, "notes_on_the_results": {"notes": ["Part of Zr 4d lies far down, among the s bands, which pull its lower mark down to −9.4 eV, and can pull its centre too, which comes out at −3.47 eV, so neither is given as a value.", "Part of Al 3p lies far down, among the s bands, which pull its lower mark down to −11.7 eV, and can pull its centre too, which comes out at −6.04 eV, so neither is given as a value.", "Within 1.5 eV of the Fermi level the density of states, per eV and atom and averaged over about 0.1 eV, is highest (0.62) at −1.45 eV. Within 1.5 eV of the Fermi level it is lowest (0.068) at +0.50 eV.", "The remaining notes are on the crystal's structure and ground state.", "The crystal's relaxation began in space group R3m with 13 atoms in the primitive cell, and ended within 0.03 Å of the higher symmetry of space group R-3m."]}, "run_times": {"this_property": ["Our DFT code, r²SCAN single point with density of states (13 atoms, 12×12×12 k-mesh, 23×23×23 k-mesh for the density of states): 26 s on 16 vCPUs (AMD EPYC)."]}}